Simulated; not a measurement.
{"formula": "RbK2PdF6", "space_group": "P2_1/c", "property": "refractive index and optical absorption", "method": {"name": "r²SCAN by independent particles, moved to HSE06's gap, without excitons, local fields, phonons or spin–orbit coupling", "program": "dft", "known_error": "We have no test on magnets, and in our tests on 54 other crystals with direct gaps over 1.2 eV, it missed the refractive index measured below the gap by 3% on average."}, "notes": ["The onsets share the error of HSE06's gap. In our one test on a magnet of a 4d or 5d metal HSE06's gap was about 2 eV wider than the measured one, and in 44 magnetic insulators of 3d metals it missed by 0.7 eV on average.", "Coordinates of k are in the reciprocal axes of the conventional cell.", "The remaining notes are on the crystal's structure and ground state.", "r²SCAN can choose the wrong magnetic order, or give one to a crystal that really has none."], "caution": "Some of these results are doubtful; see the notes after them.", "structure": {"cell": {"a": 6.254, "b": 6.344, "c": 10.679, "beta": 121.3}, "sites": [["Rb", "2a", 0, 0, 0], ["K", "4e", 0.2754, 0.0572, 0.7588], ["Pd", "2d", 0.5, 0, 0.5], ["F", "4e", 0.1591, 0.0558, 0.2879], ["F", "4e", 0.321, 0.6766, 0.0664], ["F", "4e", 0.4142, 0.246, 0.073]], "relaxed_in": "r²SCAN", "starting_structure": "a calculated one from the Alexandria database"}, "values": {"refractive_index_at_long_wavelengths": 1.51, "electronic_permittivity": 2.28, "refractive_index_at_589_nm": 1.53, "refractive_index_at_589_nm_by_polarisation": {"at 56° from c": 1.51, "at 25° from a": 1.53, "along b": 1.54}, "birefringence_at_long_wavelengths": 0.026, "birefringence_at_589_nm": 0.025, "abbe_number": 35, "onset_of_direct_absorption_at_1_per_μm_eV": 2.92, "onset_above_band_gap_eV": 0.11, "onset_of_direct_absorption_at_10_per_μm_eV": 5.84, "direct_absorption_at_589_nm_per_μm": 0, "efficiency_of_an_ideal_solar_cell_0.5_μm_thick_by_direct_absorption_percent": 1.0}, "ground_state": {"method": "r²SCAN", "program": "dft", "energy_above_hull_meV_per_atom": 31, "magnetic_order": "ferromagnetic", "kind_of_order_is_decided_in_this_method": false}, "notes_on_the_results": {"notes": ["Every transition is moved up by 1.77 eV, which makes the least direct gap 2.85 eV, as in HSE06. The band gap in HSE06 is 2.81 eV, and without phonons nothing is absorbed between the two.", "The transition across r²SCAN's least direct gap, at the zone-boundary point k = (0.5, 0.5, 0), is forbidden or nearly so: its Kane energy 2|p|²/m is under 0.01 eV. No transition at that point up to 3.0 eV higher has a mean Kane energy of 1 eV.", "Some polarisation reaches 1 per μm at 2.89 eV, but from 2.99 to 4.28 eV none does, and only at 4.64 eV do they all. The first polarisation lies along b and the last at 14° from a, 90° apart. In between, the strongest absorption falls back to 0.00 per μm, at 3.17 eV.", "Up to 10 eV, the mean ε₂, smoothed by 0.1 eV, has peaks of 2.6 at 6.1 eV, 3.7 at 7.4 eV and 3.7 at 7.9 eV.", "Sunlight (AM1.5G) offers 3.0 mA/cm² above the band gap of 2.81 eV, of which a film 500 nm thick on a mirror, with no reflection at its front, absorbs 0.4. With only the radiative loss of a perfect absorber with that gap, a film's efficiency would be 1.0%. That is as uncertain as the absorption near the edge.", "The shift exceeds the gap that it corrects, so the strength of the absorption near the edge is uncertain. Where that absorption is strong, the index is uncertain too, even at long wavelengths. In a magnet one shift for all transitions is crude, and those within an ion's own shell, which colour many such crystals, are missing.", "A weaker band lies below the main absorption, and the onset at 1 per μm may be either's.", "The remaining notes are on the crystal's structure and ground state.", "The magnetic order is undecided, since the lowest states are too close to rank with confidence.", "Without a U, the gap in r²SCAN of a compound with moments on an open d shell can be several times too narrow."]}, "run_times": {"this_property": ["HSE06 single point with band energies (20 atoms, 24 k-points, bands at 4 k-points, spin-polarised): 64 s on 16 vCPUs (Intel Xeon).", "r²SCAN single point with independent-particle optics (20 atoms, 120 k-points, 60-point k-mesh for the optics, 170 bands, k·p interpolation between the k-points, spin-polarised): 62 s on 16 vCPUs (Intel Xeon).", "r²SCAN single point with independent-particle optics (20 atoms, 120 k-points, 1 k-point for the optics, 38 empty bands, spin-polarised): 56 s on 16 vCPUs (Intel Xeon).", "Together these used 49 vCPU-minutes."]}}